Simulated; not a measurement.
{"formula": "Ca2ScTaO6", "space_group": "P2_1/c", "property": "band gap", "method": {"name": "HSE06, without phonons or spin–orbit coupling, but for the values that name the coupling", "program": "dft"}, "notes": ["The change that spin–orbit coupling makes to the gap is from HSE06 made self-consistent with it."], "values": {"band_gap_eV": 5.46, "gap_type": "direct", "valence_top_at": "Γ", "conduction_bottom_at": "Γ", "least_direct_gap_eV": 5.46, "band_gap_with_spin_orbit_eV": 5.4, "least_direct_gap_with_spin_orbit_eV": 5.4}, "structure": {"cell": {"a": 5.487, "b": 5.655, "c": 9.586, "beta": 124.97}, "sites": [["Ca", "4e", 0.2612, 0.0507, 0.7486], ["Sc", "2a", 0, 0, 0], ["Ta", "2d", 0.5, 0, 0.5], ["O", "4e", 0.1598, 0.0337, 0.2573], ["O", "4e", 0.2576, 0.6964, 0.0492], ["O", "4e", 0.3601, 0.2108, 0.0536]], "relaxed_in": "r²SCAN", "starting_structure": "a calculated one from the Materials Project"}, "ground_state": {"method": "r²SCAN", "program": "dft", "energy_above_hull_meV_per_atom": 0, "band_gap_eV": 4.34, "band_gap_with_spin_orbit_eV": 4.28, "magnetic_order": "none"}, "notes_on_the_results": {"on_the_method": {"known_error": "In our tests on 35 oxides of early transition metals to which it gave over 4 eV, HSE06's gap was always wider than the measured one, mostly an edge of absorption, by 1.0 eV on average."}}, "run_times": {"this_property": ["HSE06 single point with band energies (20 atoms, 24 k-points, bands at 6 k-points): 26 s on 16 vCPUs (AMD EPYC).", "HSE06 single point (20 atoms, 18 k-points): 11 s on 16 vCPUs (AMD EPYC).", "HSE06+SOC single point (20 atoms, 18 k-points): 71 s on 16 vCPUs (AMD EPYC).", "Together these used 29 vCPU-minutes."]}}